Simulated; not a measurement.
{"formula": "Fr2LiYbBr6", "space_group": "Fm-3m", "property": "magnetic ground state among collinear orders", "method": {"name": "r²SCAN+rVV10", "program": "dft", "known_error": "On compounds of Ce, Yb and the actinides in our tests, it told rightly whether a magnet has a net moment or is an antiferromagnet in 29 of 41, and gave moments to 30 of 43 that have no magnetic order."}, "notes": ["The moments are spins alone, and a site's is that within a sphere whose radius is about 0.4 of its atom's shortest bond.", "The values with spin–orbit coupling rest on a further run, with no atom moved and the spins started along c. All the others leave it out.", "Nearly all the compounds of Fr from which the hull is built are copies of like elements' compounds, so a missing competing phase is likelier than usual.", "r²SCAN binds trivalent Yb too weakly, by about 0.6 eV for each Yb atom beyond its usual error, and divalent YbCl₂ by 0.4, in our tests against measurement. It also puts Yb's filled 4f levels too high, which narrows the gap of a compound of divalent Yb or closes it.", "Beside the open 4f shell of trivalent Ce, Eu or Yb, the gap in r²SCAN+rVV10 usually opens at the 4f levels, and was 4 to 8 times too narrow in our tests on five oxides."], "caution": "Some of these results are doubtful; see the notes after them.", "values": {"magnetic_order": "antiferromagnetic", "kind_of_order_is_decided_in_this_method": true, "net_moment_μB_per_formula_unit": 0.0, "site_moments_μB": {"Yb": [0.8, -0.8]}, "with_spin_orbit": {"sizes_of_spin_moments_μB": {"Yb": 0.72}}, "without_it_on_the_same_k_points": {"sizes_of_spin_moments_μB": {"Yb": 0.8}}, "list_of_orders_from_another_structure_or_filling": [{"order": "the ground state's order (spins opposed in all of the Yb–Yb pairs at 7.73 Å)", "energy_meV_per_magnetic_atom": -4.1}, {"order": "spins opposed in 1/3 of the Yb–Yb pairs at 7.73 Å", "energy_meV_per_magnetic_atom": -1.6}, {"order": "parallel spins", "energy_meV_per_magnetic_atom": 0}]}, "structure": {"cell": {"a": 10.967}, "sites": [["Fr", "8c", 0.25, 0.25, 0.25], ["Li", "4a", 0, 0, 0], ["Yb", "4b", 0.5, 0.5, 0.5], ["Br", "24e", 0.2493, 0, 0]], "relaxed_in": "r²SCAN+rVV10", "starting_structure": "a guess, made by putting other elements into another crystal's structure, with its cell estimated from like compounds, by learned potentials and a fit to DFT's volumes"}, "ground_state": {"method": "r²SCAN+rVV10", "program": "dft", "energy_above_hull_meV_per_atom": 0}, "notes_on_the_results": {"notes": ["By their coarse meshes of k-points, the list's energies can be several meV off.", "The runs in the list of orders had another structure, spin state or filling of the orbitals than the ground state, so their energies don't measure the coupling of its spins.", "One compound that might be among its lowest competing phases, Fr₃YbBr₆ (structure by analogy, space group C2/c, with 40 atoms in its primitive cell), went uncalculated, so the energy above the hull may be too low.", "Spins are opposed in half of the Yb–Yb pairs at 7.75 Å and in all at 10.97 Å. The spins form alternating (111) layers, 6.3 Å apart. With its spins parallel, the net moment is 1.00 μB per formula unit, which counts the spin outside the spheres too.", "This is the lowest state found from 11 collinear starts. The list's distances and energies, per Yb, are from rougher runs with fewer k-points, on one structure close to the final one. With the two compared states relaxed and with the full k-points, this state lies 3.8 meV per Yb below parallel spins.", "Parallel spins gain 251 meV per Yb on leaving the crystal's symmetry, under which the electrons share a degenerate level's orbitals equally. That comes from filling some of those orbitals rather than others, together with the distortion, and mostly from the filling if the atoms hardly move. The comparison of the orders allows for it.", "Spin–orbit coupling, which the search of orders leaves out, splits an f shell's levels by itself, so the real crystal may gain nothing by distorting.", "A distortion to a lower symmetry strains the crystal by up to 0.8%, which is averaged out in the structure that is given."]}}